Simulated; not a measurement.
{"formula": "CaV(CO3)2", "space_group": "R-3", "property": "magnetocrystalline anisotropy and orbital moments", "method": {"name": "r²SCAN with spin–orbit coupling, in the projected form, by second variation", "program": "dft", "known_error": "On insulators with first-row d³ or high-spin d⁵ ions in our tests, it missed the measured anisotropy by up to 0.35 meV per magnetic atom. On eight of those in the DFT code, second variation missed by up to 0.13 meV, which was half of that crystal's measured value, and gave the wrong sign for one with a tiny anisotropy. r²SCAN has no unique form for spins that can tilt. On 60 random magnets with small cells, in the DFT code but with older PAW data and coarser k-meshes, the spin–orbit part in its multicollinear form, which we trust less, differed from the projected form's by a median of 21%, and had the other sign for 6. In the projected form, second variation came within 10% of self-consistent runs for 56 of the 58 of those that had both."}, "notes": ["These values belong to the calculated collinear order, which may well not be the real one, and another order would have others.", "The anisotropy is for 0 K, and includes the dipolar energy. We haven't tested the orbital moments against measurements.", "The remaining notes are on the crystal's structure and ground state.", "In our tests on oxides, the gap in r²SCAN with a U missed measured ones by 0.5 eV on average, and was about as often too wide as too narrow.", "r²SCAN+U can choose the wrong magnetic order, or give one to a crystal that really has none."], "caution": "Some of these results are doubtful; see the notes after them.", "values": {"anisotropy_constant_MJ_per_m3": -0.034, "anisotropy_energy_meV_per_magnetic_atom": -0.024, "easy_plane_at_right_angles_to": "c", "direction_is_clear_of_the_known_error": false, "spin_magnetisation_T": 0.32, "orbital_moments_μB": {"spins along c": {"V": -0.025}, "spins along a": {"V": -0.027}}}, "structure": {"cell": {"a": 4.872, "c": 16.019}, "sites": [["Ca", "3a", 0, 0, 0], ["V", "3b", 0, 0, 0.5], ["C", "6c", 0, 0, 0.2438], ["O", "18f", 0.0224, 0.2744, 0.2447]], "relaxed_in": "r²SCAN+U (U = 1 eV on V)", "starting_structure": "a calculated one from the Open Quantum Materials Database"}, "ground_state": {"method": "r²SCAN+U", "program": "dft", "energy_above_hull_meV_per_atom": 15, "magnetic_order": "ferromagnetic", "kind_of_order_is_decided_in_this_method": false}, "notes_on_the_results": {"notes": ["Spin–orbit coupling is added to the collinear state by second variation. In r²SCAN the spin moments within atomic spheres are V 2.28 μB. This calculation leaves out the U, so its moments and gap differ from the ground state's. Without spin–orbit coupling, and on a rough k-mesh, the gap is about 2.2 eV.", "The spins come out lying in the plane at right angles to c. Along c they cost 0.0235 meV per magnetic atom more, so K = −0.0344 MJ/m³. K is less than semilocal functionals usually miss by in an insulator, so which direction is easier isn't settled.", "In meV per magnetic atom, the energy along a less that along c is made of −0.0159 from spin–orbit coupling in second variation and −0.0076 from the dipolar fields between the atoms (without a sample's shape). Half the change in each element's spin–orbit energy is Ca −0.0002, V −0.0154, C −0.0002, O −0.0003. That splits what two elements cause together equally between them, and would add up to the first part if second order were exact.", "Orbital moments are means over a site's atoms, projected on orthogonalised (Löwdin) atomic orbitals, in second variation, and positive where parallel to the atom's spin.", "The anisotropy field 2|K|/M would be 0.271 T, but no field, magnetic hardness or energy product is given as a value, since K's sign isn't settled.", "The dipolar part is summed over the spin density of the run without spin–orbit coupling. It leaves out each atom's field on itself, taking an atom to be all the points that lie nearest to it. With touching spheres as the atoms, it would be −0.0087 meV per magnetic atom, in place of −0.0076.", "In its projected form, r²SCAN sees the spin density only along the direction that is being tested, so a tilt of the spins away from that direction has no exchange field.", "The finest k-mesh has 784 points, with a smearing of 0.05 eV. The directions are compared by their free energies at that smearing. The PAW data and the cutoff, of 594 eV, are the defaults of the DFT code.", "The remaining notes are on the crystal's structure and ground state.", "The magnetic order is undecided, since the lowest states are too close to rank with confidence.", "The gap depends on the order: in r²SCAN+U and on the same k-points, another state, with opposed spins and no net moment, has a gap that is 0.08 eV wider."]}, "run_times": {"this_property": ["r²SCAN single point (10 atoms, 98 k-points, spin-polarised): 10 s on 4 vCPUs (Intel Xeon).", "NumPy and SciPy, dipolar sum over the spin density: 6 s on 4 vCPUs (Intel Xeon).", "r²SCAN single point with force-theorem magnetic anisotropy, continued from the converged state, 2 runs (10 atoms, 98 k-points, spin-polarised): 23 s and 78 s (784-point k-mesh for the non-self-consistent bands) on 4 vCPUs (Intel Xeon).", "Together these used 7.8 vCPU-minutes."]}}